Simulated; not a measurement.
{"formula": "BaZnO2", "space_group": "P3_121", "property": "point defect", "of": {"defect": "N on O's site"}, "method": {"name": "r²SCAN supercell at one k-point, searched from several starting structures in PBEsol, relaxed in VASP, given its energies by single points in our DFT code, corrected for its size, and set against HSE06's band edges", "program": "VASP 6.6.1 for the supercells' structures, with our DFT code for their energies, our DFT code for the band edges and the permittivity, and pydefect 0.10.1 for the correction", "known_error": "Twenty-four acceptors' levels were 0.26 eV from measured ones on average, and mostly too deep; formation energies were 0.5 eV off for Schottky and Frenkel pairs, nearly all in halides, and a like calculation of neutral oxygen vacancies was 0.8 eV off. All those tests but the oxygen vacancies' had VASP's energies for the supercells, and not our DFT code's. The cells weren't relaxed again in our DFT code, which would usually change the energies only slightly. A capture's relaxation and emission peak are more sensitive to that."}, "notes": ["Charges from +3 to −1 were calculated, in a supercell of 72 atoms whose images lie 10.2 Å apart. There, at one mean-value k-point, away from Γ, VASP relaxed 16 defect structures with PBEsol, and then, with r²SCAN, the best at each charge that the defect held. A relaxation stops, often at its first step in the second functional, once it is predicted to gain under 4 meV more in the first or 8 meV in the second, and that gain is counted. One that runs out of steps may have up to 50 meV left. The size correction (after Kumagai and Oba) uses a static permittivity of 13.2 to 14.4 by axis.", "Each charge's spin was chosen in PBEsol, at a k-point that splits degenerate levels, so a higher one may be the true one. Only the nearest neighbours are listed, so longer bonds may be left out. HSE06 often makes so wide a gap too narrow, by a few tenths of an eV or, in the widest, by over 2 eV, so levels may lie further from one edge or both than is given, and one just inside the true gap may be missed. The edges' error also passes into the formation energies of charged states, and of those with a shallow or localised carrier.", "The remaining notes are on the crystal's structure and ground state.", "The gap in r²SCAN is typically 20 to 30% too narrow, by our tests."], "structure": {"cell": {"a": 5.88, "c": 6.729}, "sites": [["Ba", "3a", 0.3458, 0, "1/3"], ["Zn", "3b", 0.4162, 0, "5/6"], ["O", "6c", 0.1269, 0.7035, 0.9592]], "relaxed_in": "r²SCAN", "starting_structure": "a measured one from the Crystallography Open Database"}, "values": {"host_band_gap_eV": 3.94, "stable_charges": null, "transition_levels": [{"charges": "+3/+1", "above_valence_band_eV": null, "below_conduction_band_eV": null}, {"charges": "+1/0", "above_valence_band_eV": null, "below_conduction_band_eV": null}, {"charges": "0/-1", "above_valence_band_eV": 2.18, "below_conduction_band_eV": 1.76}], "formation_energy_with_fermi_level_at_valence_band_top_eV": {"+3": null, "+2": null, "+1": null, "0": 2.57, "-1": 4.75}, "formation_energy_with_fermi_level_in_mid_gap_eV": 2.57, "growth_for_these_energies": {"favours_the_defect": "most", "chemical_potentials_from_elements_at_0_K_eV": {"N": -1.03, "O": -3.31}, "in_equilibrium_with": ["N₂ gas at 1000 K and 1 bar", "solid Ba₂ZnO₃ from the Materials Project", "solid BaZn₁₃ from the Materials Project"]}, "unpaired_electrons": {"+3": null, "+1": null, "0": 1, "-1": 0}, "capture_of_a_carrier": {"charge_before": -1, "captures": "hole", "zero_phonon_line_eV": 2.18, "relaxation_energy_eV": 0.72, "mean_phonon_energy_meV": 44, "huang_rhys_factor": null, "classical_barrier_to_nonradiative_capture_eV": null, "emission_peak_if_radiative_eV": 1.47, "emission_width_at_300_K_eV": 0.5}}, "ground_state": {"method": "r²SCAN", "program": "our DFT code", "energy_above_hull_meV_per_atom": 0, "magnetic_order": "none"}, "notes_on_the_results": {"notes": ["Aligned by the mean electrostatic potential, HSE06's valence-band top lies 0.83 eV below r²SCAN's, and its conduction-band bottom 0.29 eV above r²SCAN's, whose gap is 2.82 eV with the supercell's settings. Unless it is said below, a deep level stays put while those edges move, so its depth changes by that edge's shift.", "The formation energies and levels are from single points in our DFT code with r²SCAN, at the same k-point, on the structures that VASP relaxed: the perfect cell's and the defect's at charges of +3, +2, +1, 0 and −1. The elements' energies are our DFT code's too, as the chemical potentials are. The structures, the spins, the orbitals that decide which states count and the relaxation that follows a capture are VASP's. So are r²SCAN's own gap and band edges above.", "At a charge of −1, it has 2 Zn at 1.88 to 1.95 Å and 2 Ba at 2.63 to 2.67 Å, where O had 2 Zn at 1.92 to 2.02 Å and 2 Ba at 2.66 to 2.70 Å. At a charge of 0, with one unpaired electron and 76% of the atoms' spin on one N, it has 2 Zn at 1.91 to 1.99 Å and 2 Ba at 2.76 to 2.81 Å, where O had 2 Zn at 1.92 to 2.02 Å and 2 Ba at 2.66 to 2.70 Å. At a charge of +1, with two unpaired electrons and 63% of the atoms' spin on one N, it has 2 Zn at 1.92 to 2.02 Å and 1 Ba at 2.85 Å, where O had 2 Zn at 1.92 to 2.02 Å and 2 Ba at 2.66 to 2.70 Å. At a charge of +3, with two unpaired electrons and 82% of the atoms' spin on one N and one O, it has 1 O at 1.27 Å, 1 Zn at 2.05 Å and 1 Ba at 2.88 Å, where O had 2 Zn at 1.92 to 2.02 Å and 2 Ba at 2.66 to 2.70 Å, and one O atom has moved 2.3 Å towards the defect's site.", "At a charge of −1 the defect can capture a hole from the valence-band top, which frees 2.18 eV. The atoms then move, by 2.5 amu^½ Å in mass-weighted distance, and give 0.72 eV to phonons, so the emission peaks at 1.47 eV. Of that relaxation, 0.32 eV is the correction for the cell's size, mostly for the ions' polarisation beyond it. The motion and its forces are only those within the cell. By the forces that set off that motion, the phonons' mean energy is 44 meV. That makes the band 0.42 eV wide at half its height in the cold, and 0.50 eV at 300 K. The classical barrier to capture and the Huang–Rhys factor are too sensitive to the small forces that were left on the initial structure to be given. Any error in HSE06's gap passes into these energies. Stiff modes rule the phonons' mean energy, so a Huang–Rhys factor made from it would be a lower bound. In our tests in GaN, this method's emission peaks were 0.15 to 0.9 eV too low.", "This method gives each carrier all of its band edge's move from r²SCAN to HSE06, or none of it, though a carrier may really take a part. Carriers that several atoms near the defect share are given none, which may leave the calculated state too low at a charge of +3, +1 and 0. So the energy at a charge of +1 turns on that, and isn't settled. That leaves the list of stable charges and the levels (+3/+1) and (+1/0) unsettled.", "N₂ and O₂ are taken as no richer than at 1000 K and 1 bar, and all else is at 0 K. With the Fermi level near enough to the valence-band top its energy is below zero, so it would form until it had pushed the Fermi level back.", "With two or more holes, this defect may have a lower structure than the search found, since the atoms around it can then bond or move in more ways than were tried. So the values that this is likeliest to change aren't given, and the others are for the structures that were found."]}, "run_times": {"this_property": ["Our DFT code, r²SCAN single point, 7 runs: from 11 s (12 atoms, 4×4×4 k-mesh) to 2.9 min (72 atoms, 1 k-point, spin-polarised) on 4 vCPUs (Intel Xeon), summing to 9.1 min.", "Our DFT code, HSE06 single point with band energies (12 atoms, 4×4×4 k-mesh, bands at 1 k-point): 26 s on 16 vCPUs (AMD EPYC).", "Our DFT code, r²SCAN single point with band energies (12 atoms, 5×5×5 k-mesh, bands at 4 k-points): 8 s on 4 vCPUs (AMD EPYC 9R45).", "Our DFT code, r²SCAN DFPT Γ-point phonons, permittivity and Born charges with their ground state (12 atoms, 100 k-points, 100-point k-mesh for the density and further k-points of its own for the field's response): 86 s on 4 vCPUs (AMD EPYC 9R45).", "pydefect, finite-size charge corrections, 19 runs: 2 to 3 s each on 4 vCPUs, summing to 41 s.", "Its runs, timed or not, include those on the perfect crystal, and any on an element, but not those behind its hull of competing phases."]}}